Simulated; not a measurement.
{"material": "HfO2 with Sn on 18.8% of the cation sites, stress-free", "wanted": "its permittivity, stiffness and piezoelectric constants", "series": ["HfO2 with 6 X on cation sites, in a cell of 32 formula units, stress-free: the element X changes", "Fluorite oxides with 6 Sn on cation sites, in a cell of 32 formula units, stress-free: the host changes", "HfO2 with n Sn on cation sites, in a cell of 32 formula units, stress-free: the number n changes"], "method": "Plane-wave PAW DFT in our DFT code, at 0 K, in a neutral periodic cell of 32 formula units, Hf26Sn6O64, with a smooth cutoff centred at 570 eV (510 in HSE06). Structures were searched with the learned potential PET-MAD, and relaxed on the forces of r²SCAN+rVV10. The cations are in one fixed quasi-random arrangement. The search for the tetragonal phase leans against forms in which Hf and Zr lose their eighth bond, so such a form can lie lower. The cell's edges are relaxed and its angles held, but for the monoclinic one. Values in r²SCAN, PBEsol, LDA and HSE06 are each relaxed again in that functional, on its own lattice. Gaps are between the last filled and the first empty level on four k-points that include Γ, after a search for lower electronic states. Optical permittivities and Born charges are by perturbation theory, on k-points that our DFT code refines. The ions' harmonic response, the stiffness and the Berry phases are by finite differences on the k-point (¼, ¼, ¼), and in HSE06 on those four points.", "definitions": "Permittivities are relative and at fixed strain, stiffnesses are at fixed field, and piezoelectric constants are the proper ones. All are those of one domain, with no part from moving walls, hopping defects or a change of phase. Axes 1, 2 and 3 are x, y and z, which lie along or near each cell's a, b and c. In the polar phase a is the long axis, and c points along the polarisation as counted from the fluorite structure. The tetragonal phase has a cell like the fluorite's, and its fourfold axis is that of its largest shift, which is usually a. d33f is along c, with the plane across it clamped. A mean is a third of the trace. The effective polar frequency is that at which one vibration with all the Born charges' strength would give the ions' part of the permittivity. The shifts are means along axis 3, for a field or a strain along it, and linearity is tested only there. Coordinations are Hoppe's effective ones.", "known_errors": ["Mean errors of r²SCAN+rVV10 against measurements at room temperature, with marks that were set beforehand: monoclinic and polar fluorites' static permittivity, 17% on 4 values (mark 25%); bulk yttria-stabilised zirconia's static permittivity, 21% on 4 values (mark 20%) and 44% on 1 change with doping, which misses; doped tetragonal and cubic films' static permittivity, 41% on 6 values (mark 25%), which misses; yttria-stabilised zirconia's optical permittivity, 9% on 1 value (mark 10%).", "For HfO2 and its alloys alone, the sizes were off by these amounts: static permittivity −31 to +145% (8 values).", "For ZrO2 and its alloys alone, the sizes were off by these amounts: static permittivity −11 to +27% (6 values); optical permittivity +9% (1 value).", "Laboratories differ by up to about half on these permittivities. Stiffnesses, piezoelectric constants, strained films and uncompensated vacancies weren't checked against measurements.", "Against denser k-meshes, in one or two doped cells, the semilocal permittivities, stiffnesses and e33 moved by 0.2% at most, and the shears' e by under 2%, but the one k-point splits tetragonal HfO2's two equal principal values by up to 6%.", "In 16 polar cells VASP, along our DFT code's patterns of shifts, differed on average by 2.9% in the ions' part of ε33, 3.7% in e33 and 0.6% in C33.", "In 3 doped hafnias, the standard deviation between two or three quasi-random arrangements was 0 to 2% in the monoclinic phase's mean static permittivity, 1 to 5% in the polar one's, 18 to 39% in the tetragonal one's and 7 to 43% in e33.", "In 5 doped zirconias, the standard deviation between two or three quasi-random arrangements was 0 to 1% in the monoclinic phase's mean static permittivity, 1 to 10% in the polar one's, 2 to 7% in the tetragonal one's and 3 to 32% in e33."], "doubts": ["Some of these results are doubtful; see the notes after them."], "phases": {"polar orthorhombic (Pca2₁)": {"mean_static_permittivity": {"r²SCAN+rVV10": 21.4, "r²SCAN": 22.2, "PBEsol": 22.8, "LDA": 21.1, "HSE06": 22.0}, "static_permittivity_11_22_33": {"r²SCAN+rVV10": [18.0, 22.5, 23.8], "r²SCAN": [18.1, 23.4, 25.2], "PBEsol": [19.2, 24.3, 24.8], "LDA": [18.4, 22.6, 22.3], "HSE06": [17.2, 23.0, 25.8]}, "mean_optical_permittivity": {"r²SCAN+rVV10": 4.7, "r²SCAN": 4.65, "PBEsol": 5.14, "LDA": 5.15, "HSE06": 4.34}, "e33_C_per_m2": {"r²SCAN+rVV10": -2.41, "r²SCAN": -2.53, "PBEsol": -2.24, "LDA": -2.01, "HSE06": -2.83}, "e31_C_per_m2": {"r²SCAN+rVV10": -3.54, "r²SCAN": -4.28, "PBEsol": -3.33, "LDA": -2.39, "HSE06": -4.91}, "e32_C_per_m2": {"r²SCAN+rVV10": -2.01, "r²SCAN": -2.18, "PBEsol": -1.9, "LDA": -1.62, "HSE06": -2.36}, "e15_C_per_m2": {"r²SCAN+rVV10": -0.56, "r²SCAN": -0.72, "PBEsol": -0.52, "LDA": -0.35, "HSE06": -0.85}, "e24_C_per_m2": {"r²SCAN+rVV10": 0.29, "r²SCAN": 0.28, "PBEsol": 0.34, "LDA": 0.45, "HSE06": 0.19}, "d33_pm_per_V": {"r²SCAN+rVV10": -5.0, "r²SCAN": -6.4, "PBEsol": -4.4, "LDA": -3.6, "HSE06": -13.0}, "d31_pm_per_V": {"r²SCAN+rVV10": -12.9, "r²SCAN": -23.3, "PBEsol": -11.9, "LDA": -5.7, "HSE06": -52.9}, "d32_pm_per_V": {"r²SCAN+rVV10": -0.4, "r²SCAN": 0.5, "PBEsol": -0.5, "LDA": -0.9, "HSE06": 3.8}, "d15_pm_per_V": {"r²SCAN+rVV10": -7.8, "r²SCAN": -12.5, "PBEsol": -7.7, "LDA": -4.2, "HSE06": -21.1}, "d24_pm_per_V": {"r²SCAN+rVV10": 2.8, "r²SCAN": 2.9, "PBEsol": 3.7, "LDA": 4.8, "HSE06": 1.9}, "d33f_pm_per_V": {"r²SCAN+rVV10": -6.62, "r²SCAN": -7.14, "PBEsol": -6.38, "LDA": -5.28, "HSE06": -8.34}, "C11_C22_C33_GPa": {"r²SCAN+rVV10": [263, 392, 371], "r²SCAN": [186, 378, 358], "PBEsol": [262, 372, 356], "LDA": [345, 400, 383], "HSE06": [105, 369, 342]}, "C23_C13_C12_GPa": {"r²SCAN+rVV10": [112, 45, 103], "r²SCAN": [106, 15, 74], "PBEsol": [112, 54, 105], "LDA": [128, 91, 140], "HSE06": [99, -22, 48]}, "C44_C55_C66_GPa": {"r²SCAN+rVV10": [94, 76, 129], "r²SCAN": [92, 60, 118], "PBEsol": [86, 71, 120], "LDA": [93, 85, 133], "HSE06": [94, 43, 111]}, "Hill_bulk_and_shear_moduli_GPa": {"r²SCAN+rVV10": [166, 107], "r²SCAN": [134, 97], "PBEsol": [166, 100], "LDA": [204, 111], "HSE06": [94, 84]}, "gap_eV": {"r²SCAN+rVV10": 4.07, "r²SCAN": 4.12, "PBEsol": 3.33, "LDA": 3.43, "HSE06": 5.34}, "lattice_constants_A": {"r²SCAN+rVV10": [5.252, 5.009, 5.053], "r²SCAN": [5.295, 5.019, 5.074], "PBEsol": [5.254, 5.014, 5.056], "LDA": [5.197, 4.975, 5.009], "HSE06": [5.329, 5.016, 5.083]}, "what_explains_them_in_r²SCAN+rVV10": {"volume_per_cation_site_A3": 33.24, "density_g_per_cm3": 9.956, "by_element": {"Sn": {"coordination": 6.4, "bond_A": 2.109, "bader_charge_e": 2.6, "mean_born_charge_e": 4.52, "shift_against_O_pm_per_MV_per_cm": 0.89, "shift_against_O_pm_per_percent_of_strain": -2.06}, "Hf": {"coordination": 6.7, "bond_A": 2.13, "bader_charge_e": 2.73, "mean_born_charge_e": 5.18, "shift_against_O_pm_per_MV_per_cm": 0.77, "shift_against_O_pm_per_percent_of_strain": -1.36}, "O": {"coordination": 3.4, "bond_A": 2.126, "bader_charge_e": -1.35, "mean_born_charge_e": -2.53}}, "largest_shear_stress_that_the_held_shape_leaves_GPa": 0.6, "anions'_mean_polar_shift_A": 0.262, "effective_polar_frequency_per_cm": 299, "ions'_part_of_the_permittivity_33": {"linear": 19.2, "between fields of ±1 MV/cm": 19.2}, "with_the_ions_clamped": {"e33_C_per_m2": 0.56, "C33_GPa": 449}, "ions'_part_of_e33_C_per_m2": {"linear": -2.97, "between strains of ±0.5%": -2.96}}}, "tetragonal (P4₂/nmc)": {"mean_static_permittivity": {"r²SCAN+rVV10": 53.4, "PBEsol": 47.3, "LDA": 48.5}, "static_permittivity's_principal_values": {"r²SCAN+rVV10": [16.3, 50.3, 93.6], "PBEsol": [17.4, 52.0, 72.6], "LDA": [17.4, 60.0, 68.3]}, "mean_optical_permittivity": {"r²SCAN+rVV10": 4.65, "PBEsol": 5.09, "LDA": 5.12}, "Hill_bulk_and_shear_moduli_GPa": {"r²SCAN+rVV10": [179, 52]}, "gap_eV": {"r²SCAN+rVV10": 4.23, "PBEsol": 3.47, "LDA": 3.56}, "lattice_constants_A": {"r²SCAN+rVV10": [5.243, 5.07, 5.054], "PBEsol": [5.236, 5.073, 5.057], "LDA": [5.166, 5.029, 5.016]}, "share_of_Hf_and_Zr_with_eight_bonds_of_those_that_vacancies_allow": {"r²SCAN+rVV10": 0.65, "PBEsol": 0.62, "LDA": 0.73}, "no_value": {"r²SCAN": "It relaxed to a structure nearer to the polar phase. It ended 0.10 Å rms from the pure polar phase, with 0 atoms over 0.7 Å from its sites, and 18% of the way to the Pbcn phase.", "HSE06": "It relaxed to a structure nearer to the Pbcn phase. It ended 0.05 Å rms from the pure Pbcn phase, with 0 atoms over 0.7 Å from its sites, and 0% of the way to the monoclinic phase."}, "what_explains_them_in_r²SCAN+rVV10": {"volume_per_cation_site_A3": 33.58, "density_g_per_cm3": 9.853, "by_element": {"Sn": {"coordination": 5.7, "bond_A": 2.063, "bader_charge_e": 2.59, "mean_born_charge_e": 4.35, "shift_against_O_pm_per_MV_per_cm": 1.32}, "Hf": {"coordination": 6.3, "bond_A": 2.122, "bader_charge_e": 2.74, "mean_born_charge_e": 5.19, "shift_against_O_pm_per_MV_per_cm": 2.78}, "O": {"coordination": 3.1, "bond_A": 2.111, "bader_charge_e": -1.35, "mean_born_charge_e": -2.52}}, "largest_shear_stress_that_the_held_shape_leaves_GPa": 0.4, "anions'_mean_tetragonal_shift_along_a_b_c_A": [0.33, 0.02, 0.01], "effective_polar_frequency_per_cm": 173, "ions'_part_of_the_permittivity_33": {"linear": 67.7, "between fields of ±1 MV/cm": 62.7}}}, "monoclinic (P2₁/c)": {"mean_static_permittivity": {"r²SCAN+rVV10": 17.7, "r²SCAN": 18.3, "PBEsol": 18.6, "LDA": 17.4, "HSE06": 17.8}, "static_permittivity's_principal_values": {"r²SCAN+rVV10": [14.2, 18.0, 21.0], "r²SCAN": [14.5, 18.6, 21.9], "PBEsol": [15.0, 18.9, 21.7], "LDA": [14.3, 17.9, 20.0], "HSE06": [14.2, 18.1, 21.0]}, "mean_optical_permittivity": {"r²SCAN+rVV10": 4.54, "r²SCAN": 4.51, "PBEsol": 4.96, "LDA": 4.97, "HSE06": 4.24}, "Hill_bulk_and_shear_moduli_GPa": {"r²SCAN+rVV10": [181, 82]}, "gap_eV": {"r²SCAN+rVV10": 3.92, "r²SCAN": 3.95, "PBEsol": 3.17, "LDA": 3.28, "HSE06": 5.09}, "lattice_constants_A": {"r²SCAN+rVV10": [5.312, 5.104, 5.141], "r²SCAN": [5.351, 5.124, 5.131], "PBEsol": [5.307, 5.107, 5.152], "LDA": [5.241, 5.057, 5.124], "HSE06": [5.359, 5.131, 5.119]}, "what_explains_them_in_r²SCAN+rVV10": {"angles_deg": [90.0, 90.0, 98.6], "volume_per_cation_site_A3": 34.45, "density_g_per_cm3": 9.604, "by_element": {"Sn": {"coordination": 6.3, "bond_A": 2.097, "bader_charge_e": 2.61, "mean_born_charge_e": 4.5, "shift_against_O_pm_per_MV_per_cm": 0.63}, "Hf": {"coordination": 6.6, "bond_A": 2.123, "bader_charge_e": 2.73, "mean_born_charge_e": 5.11, "shift_against_O_pm_per_MV_per_cm": 0.53}, "O": {"coordination": 3.4, "bond_A": 2.121, "bader_charge_e": -1.35, "mean_born_charge_e": -2.5}}, "largest_shear_stress_that_the_held_shape_leaves_GPa": 0.5, "effective_polar_frequency_per_cm": 331, "ions'_part_of_the_permittivity_33": {"linear": 13.6, "between fields of ±1 MV/cm": 13.6}}}}, "changes": {"from": "HfO2, stress-free", "the polar phase's mean static permittivity": {"r²SCAN+rVV10": 0.5, "r²SCAN": 0.6, "PBEsol": 0.5, "LDA": 0.0, "HSE06": 1.2, "methods_agree_on_the_sign": "too close to tell"}, "the polar phase's e33, in C/m²": {"r²SCAN+rVV10": -1.01, "r²SCAN": -1.26, "PBEsol": -0.9, "LDA": -0.54, "HSE06": -1.53, "methods_agree_on_the_sign": "yes"}, "the polar phase's d33 with its plane clamped, in pm/V": {"r²SCAN+rVV10": -3.2, "r²SCAN": -4.04, "PBEsol": -2.96, "LDA": -1.64, "HSE06": -5.23, "methods_agree_on_the_sign": "yes"}, "the tetragonal phase's mean static permittivity": {"r²SCAN+rVV10": -26.2, "PBEsol": -38.1, "LDA": -7.7, "methods_agree_on_the_sign": "yes"}, "the monoclinic phase's mean static permittivity": {"r²SCAN+rVV10": 0.4, "r²SCAN": 0.7, "PBEsol": 0.4, "LDA": -0.1, "HSE06": 0.8, "methods_agree_on_the_sign": "too close to tell"}}, "r²SCAN+rVV10_structure_of_the_polar_phase": {"cell_A": [[10.504, 0.0, 0.0], [0.0, 10.019, 0.0], [0.0, 0.0, 10.106]], "fractional_positions": {"Sn": "0.9797 0.9929 0.9960; 0.7711 0.4938 0.7445; 0.5186 0.7522 0.7430; 0.4792 0.4933 0.4929; 0.5178 0.2563 0.2481; 0.2705 0.4959 0.7450", "Hf": "0.9838 0.9920 0.5023; 0.0152 0.7580 0.7505; 0.0172 0.7600 0.2502; 0.9824 0.4899 0.0015; 0.9873 0.4925 0.4993; 0.0163 0.2591 0.7519; 0.0150 0.2571 0.2517; 0.7635 0.9902 0.7502; 0.7665 0.9923 0.2497; 0.7323 0.7560 0.0006; 0.7358 0.7586 0.4971; 0.7672 0.4918 0.2524; 0.7318 0.2595 0.0015; 0.7353 0.2586 0.5031; 0.4826 0.9888 0.9998; 0.4852 0.9931 0.5017; 0.5171 0.7601 0.2506; 0.4823 0.4913 0.0036; 0.5166 0.2592 0.7536; 0.2659 0.9913 0.7542; 0.2660 0.9924 0.2497; 0.2339 0.7566 0.0023; 0.2333 0.7622 0.5008; 0.2631 0.4912 0.2507; 0.2323 0.2571 0.0005; 0.2352 0.2564 0.5014", "O": "0.8631 0.8561 0.8754; 0.8838 0.8540 0.6249; 0.8671 0.8555 0.3743; 0.8855 0.8562 0.1245; 0.9321 0.5903 0.8209; 0.8186 0.5903 0.5658; 0.9349 0.5897 0.3199; 0.8139 0.5883 0.0718; 0.8601 0.3568 0.8741; 0.8890 0.3567 0.6242; 0.8659 0.3554 0.3760; 0.8831 0.3541 0.1257; 0.9321 0.0901 0.8180; 0.8158 0.0885 0.5718; 0.9322 0.0902 0.3232; 0.8165 0.0900 0.0706; 0.6113 0.8872 0.8730; 0.6335 0.8908 0.6240; 0.6173 0.8967 0.3749; 0.6352 0.8938 0.1243; 0.6828 0.6558 0.8194; 0.5682 0.6562 0.5647; 0.6846 0.6611 0.3186; 0.5651 0.6600 0.0707; 0.6083 0.3880 0.8841; 0.6424 0.3901 0.6355; 0.6135 0.3942 0.3829; 0.6319 0.3938 0.1321; 0.6818 0.1554 0.8244; 0.5679 0.1602 0.5731; 0.6840 0.1623 0.3209; 0.5670 0.1566 0.0717; 0.3594 0.8587 0.8797; 0.3860 0.8546 0.6299; 0.3668 0.8583 0.3777; 0.3852 0.8541 0.1274; 0.4321 0.5925 0.8222; 0.3177 0.5927 0.5670; 0.4329 0.5910 0.3152; 0.3136 0.5866 0.0719; 0.3596 0.3605 0.8756; 0.3886 0.3579 0.6253; 0.3634 0.3585 0.3772; 0.3841 0.3517 0.1282; 0.4321 0.0915 0.8229; 0.3174 0.0885 0.5726; 0.4330 0.0924 0.3226; 0.3163 0.0885 0.0708; 0.1114 0.8926 0.8799; 0.1339 0.8960 0.6282; 0.1160 0.8961 0.3777; 0.1377 0.8896 0.1291; 0.1815 0.6586 0.8197; 0.0678 0.6611 0.5708; 0.1833 0.6605 0.3225; 0.0651 0.6573 0.0718; 0.1091 0.3898 0.8799; 0.1391 0.3955 0.6296; 0.1155 0.3931 0.3771; 0.1328 0.3908 0.1275; 0.1822 0.1587 0.8217; 0.0666 0.1621 0.5700; 0.1833 0.1602 0.3216; 0.0664 0.1555 0.0723"}}, "notes_on_the_results": {"doubts": ["The polar phase's softest strain has a modulus of 75 GPa in r²SCAN+rVV10, 59 GPa in r²SCAN, 69 GPa in PBEsol, 84 GPa in LDA and 41 GPa in HSE06, so the constants d that involve it are uncertain.", "In every method the tetragonal cell has distorted with the cell's own period, and only 62 to 73% of the Hf and Zr that could have eight bonds keep them. That can halve its permittivity."]}, "run_times": ["one phase's search with PET-MAD, and its r²SCAN+rVV10 relaxations in our DFT code, 3 runs (96 atoms): 279 to 770 s each on 4 vCPUs (AMD EPYC).", "one phase's search with PET-MAD, and its r²SCAN+rVV10 relaxations in our DFT code, 3 runs (96 atoms): 214 to 1,044 s each on 8 vCPUs (AMD EPYC).", "r²SCAN+rVV10 relaxations and responses to fields and strains, for 3 phases, in our DFT code (96 atoms): 3,060 s on 16 vCPUs (AMD EPYC).", "the phases relaxed again in r²SCAN, in our DFT code, with steps from PET-MAD (96 atoms): 232 s on 8 vCPUs (AMD EPYC).", "r²SCAN relaxations and responses to fields and strains, for 3 phases, in our DFT code (96 atoms): 2,325 s on 16 vCPUs (AMD EPYC).", "the phases relaxed again in PBEsol, in our DFT code, with steps from PET-MAD (96 atoms): 117 s on 8 vCPUs (AMD EPYC).", "PBEsol relaxations and responses to fields and strains, for 3 phases, in our DFT code (96 atoms): 1,391 s on 16 vCPUs (AMD EPYC).", "the phases relaxed again in LDA, in our DFT code, with steps from PET-MAD (96 atoms): 167 s on 8 vCPUs (AMD EPYC).", "LDA relaxations and responses to fields and strains, for 3 phases, in our DFT code (96 atoms): 1,201 s on 16 vCPUs (AMD EPYC).", "HSE06 relaxations and responses to fields and strains, for 3 phases, in our DFT code (96 atoms): 508 s on one H200."]}